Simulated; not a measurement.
{"formula": "CsRb2At3", "space_group": "P-3m1", "property": "band gap", "method": {"name": "HSE06, without phonons or spin–orbit coupling, but for the values that name the coupling", "program": "dft", "known_error": "We have no test against measurement on compounds of At, and in our tests on ten ionic halides to which it gave 4 to 6 eV, HSE06 was 1.1 to 2.6 eV narrower than the measured band gap."}, "notes": ["The change that spin–orbit coupling makes to the gap is from HSE06 made self-consistent with it.", "The remaining notes are on the crystal's structure and ground state.", "Nearly all the compounds of At from which the hull is built are copies of like elements' compounds, so a missing competing phase is likelier than usual.", "Spin–orbit coupling, left out unless a result names it, is strong in At. In our r²SCAN tests it raised four astatides' formation energies by 0.2 eV per At atom, lowered KAtF₄'s by as much, and narrowed the astatides' gaps by up to 0.9 eV."], "structure": {"cell": {"a": 5.36, "c": 13.176}, "sites": [["Cs", "1a", 0, 0, 0], ["Rb", "2d", "1/3", "2/3", 0.3397], ["At", "1b", 0, 0, 0.5], ["At", "2d", "1/3", "2/3", 0.8204]], "relaxed_in": "r²SCAN+rVV10", "starting_structure": "a guess, made by putting other elements into another crystal's structure, with its cell estimated from like compounds, by learned potentials and a fit to DFT's volumes"}, "values": {"band_gap_eV": 4.0, "gap_type": "direct", "valence_top_at": "Γ", "conduction_bottom_at": "Γ", "least_direct_gap_eV": 4.0, "band_gap_with_spin_orbit_eV": 3.09, "least_direct_gap_with_spin_orbit_eV": 3.09}, "ground_state": {"method": "r²SCAN+rVV10", "program": "dft", "energy_above_hull_meV_per_atom": 16, "band_gap_eV": 3.56, "band_gap_with_spin_orbit_eV": 2.74, "magnetic_order": "none"}, "run_times": {"this_property": ["HSE06 single point with band energies (6 atoms, 36 k-points, bands at 3 k-points): 38 s on 16 vCPUs (Intel Xeon).", "HSE06 single point (6 atoms, 9 k-points): 8 s on 16 vCPUs (Intel Xeon).", "HSE06+SOC single point (6 atoms, 9 k-points): 57 s on 16 vCPUs (Intel Xeon).", "Together these used 27 vCPU-minutes."]}}